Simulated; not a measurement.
{"formula": "Nb2RuPd", "space_group": "P4/mmm", "property": "relaxed structure and formation energy", "method": {"name": "r²SCAN", "program": "dft", "known_error": "On alloys and other crystals with few anions or none in our tests, it missed measured formation enthalpies by 0.05 eV per atom and volumes by 1.5% on average. Its competing phases and elements may have used any of our builds. Put on one zero, their energies agreed within 0.13 meV per atom in nine of ten, but about one magnetic run in fifty ended in another state."}, "notes": ["A learned potential took the relaxation's first steps, and DFT finished it. No distortion of lower symmetry was looked for, except any that an order of spins or orbitals brings, so the crystal may be unstable against one.", "The hull is built from a list of measured and predicted phases of these elements, in the same method. Most of those were relaxed by a learned potential and then loosely by DFT, which in a few left the potential's cell as it was.", "In our tests the cohesive energies of 22 transition metals missed by 0.4 eV per atom on average, and a compound carries its elements' errors in proportion.", "The states at the Fermi level are averaged over about 0.1 eV.", "The formation energy is relative to bcc Nb, hcp Ru and fcc Pd (ferromagnetic in r²SCAN, unlike the real metal; the moments lower that metal by about 10 meV per Pd atom).", "Our list of phases has no other structure of this formula, so none was compared."], "values": {"formation_energy_eV_per_atom": -0.259, "energy_above_hull_meV_per_atom": 85, "cohesive_energy_eV_per_atom": 6.07, "band_gap_eV": 0.0, "states_at_fermi_level_per_eV_per_atom": 0.66, "unenhanced_sommerfeld_coefficient_mJ_per_K2_per_mol_of_atoms": 1.57, "density_g_per_cm3": 10.19, "volume_Å3_per_atom": 16.02, "magnetic_order": "none", "dimensions_of_bonding": 3, "is_polar": false, "nearest_neighbours_Å": {"Nb–Ru": 2.72, "Pd–Pd": 2.89}, "neighbours": {"Nb": "4 Ru at 2.72 Å, 4 Nb at 2.89 Å and 4 Pd at 2.89 Å [cuboctahedron]", "Ru": "8 Nb at 2.72 Å and 4 Ru at 2.89 Å [cuboctahedron]", "Pd": "4 Pd at 2.89 Å and 8 Nb at 2.89 Å [cuboctahedron]"}, "shortest_distances_of_other_pairs_Å": {"Ru–Pd": 3.84}, "lowest_mixture_of_other_formulas": [{"formula": "NbPd2", "space_group": "Immm", "share_of_atoms": 0.375, "formation_energy_eV_per_atom": -0.436, "structure_is_from": "the Materials Project"}, {"formula": "Nb2Ru", "space_group": "P-3m1", "share_of_atoms": 0.375, "formation_energy_eV_per_atom": -0.275, "structure_is_from": "OQMD"}, {"formula": "NbRu", "space_group": "Immm", "share_of_atoms": 0.25, "formation_energy_eV_per_atom": -0.309, "structure_is_by_analogy": true}], "energy_above_that_mixture_meV_per_atom": 85}, "structure": {"cell": {"a": 2.887, "c": 7.687}, "sites": [["Nb", "2g", 0, 0, 0.234], ["Ru", "1c", 0.5, 0.5, 0], ["Pd", "1d", 0.5, 0.5, 0.5]], "relaxed_in": "r²SCAN", "before_relaxation": {"source": "a calculated one from the Alexandria database", "space_group": "P4/mmm", "cell": {"a": 2.911, "c": 7.737}, "sites": [["Nb", "2g", 0, 0, 0.2343], ["Ru", "1c", 0.5, 0.5, 0], ["Pd", "1d", 0.5, 0.5, 0.5]]}}, "notes_on_the_results": {"notes": ["No lower state came from starting with parallel or opposed spins."]}, "run_times": {"relaxation_and_ground_state": ["The learned potential PET-MAD, first guess at the structure, which DFT may not use (4 atoms): 15 s on 4 vCPUs (AMD EPYC).", "r²SCAN single point, 11 runs: from 5 s (4 atoms, 486 k-points, light settings) to 23 s (8 atoms, 288 k-points, spin-polarised, light settings) on 4 vCPUs (AMD EPYC), summing to 2.0 min.", "r²SCAN relaxation (4 atoms, 588 k-points, 5 steps): 13 s on 4 vCPUs (AMD EPYC).", "r²SCAN relaxation (4 atoms, 3,072 k-points, 6 steps): 12 s on 16 vCPUs (AMD EPYC).", "r²SCAN single point with band energies (4 atoms, 726 k-points, bands at 288 k-points): 11 s on 4 vCPUs (AMD EPYC).", "Together these used 14 vCPU-minutes."]}}